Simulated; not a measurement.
{"formula": "CuRuF6", "space_group": "P-1", "property": "a calculation that gave no result", "of": {"calculation": "magnetocrystalline anisotropy", "settings": {"functional": "r2SCAN", "self-consistent": false}}, "method": {"name": "magnetocrystalline anisotropy, for the crystal as relaxed in r²SCAN+U (U = 3 eV on Cu)", "program": "dft"}, "notes": ["The remaining notes are on the crystal's structure and ground state.", "r²SCAN+U can choose the wrong magnetic order, or give one to a crystal that really has none.", "Where Cu is beyond divalent, the gap and the moments can be false: r²SCAN with a U gave both to LaCuO₃, whose films are paramagnetic metals (Wang et al., arXiv:2504.07369, 2025).", "With a U, an order of the d orbitals can distort a crystal far more than it really does."], "caution": "The crystal's structure or ground state is in some doubt; see the notes after the results.", "structure": {"cell": {"a": 4.896, "b": 4.971, "c": 5.287, "alpha": 115.68, "beta": 90.03, "gamma": 117.79}, "sites": [["Cu", "1a", 0, 0, 0], ["Ru", "1f", 0.5, 0, 0.5], ["F", "2i", 0.11, 0.8693, 0.2597], ["F", "2i", 0.2592, 0.8622, 0.7604], ["F", "2i", 0.4145, 0.5458, 0.2679]], "relaxed_in": "r²SCAN+U (U = 3 eV on Cu)", "starting_structure": "a calculated one from the Open Quantum Materials Database"}, "ground_state": {"method": "r²SCAN+U", "program": "dft", "energy_above_hull_meV_per_atom": 0, "magnetic_order": "ferromagnetic", "kind_of_order_is_decided_in_this_method": false}, "notes_on_the_results": {"notes": ["The anisotropy is not settled, since second variation couldn't be solved, and self-consistent runs alone aren't made for an order of so low a symmetry. The finest k-mesh has 180 points, with a smearing of 0.05 eV.", "The remaining notes are on the crystal's structure and ground state.", "The crystal's relaxation began in space group R-3 with 8 atoms in the primitive cell, and didn't keep that symmetry.", "The magnetic order is undecided, since the lowest states are too close to rank with confidence.", "The gap depends on the order: in r²SCAN+U and on the same k-points, another state, with opposed spins and no net moment, has a gap that is 0.24 eV wider.", "The crystal has moments on Ru, which has no U, and in our tests on such compounds the gap in r²SCAN+U was typically a third of HSE06's.", "The ground state leaves out spin–orbit coupling, which is strong on Ru, and can change or remove the moments, and with them the order and any gap."]}, "run_times": {"this_calculation": ["r²SCAN single point with force-theorem magnetic anisotropy, stopped by an error (8 atoms, 180 k-points, spin-polarised): 30 s on 16 vCPUs (AMD EPYC).", "r²SCAN single point (8 atoms, 180 k-points, spin-polarised): 40 s on 4 vCPUs (AMD EPYC).", "pymatgen, Ewald sums of magnetic dipoles: 1 s on 4 vCPUs (Intel Xeon).", "Together these used 11 vCPU-minutes."]}}